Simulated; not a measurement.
{"formula": "BiInO3", "space_group": "Pcca", "property": "Bader charges", "method": {"name": "r²SCAN, with Bader's analysis of the density", "program": "our DFT code", "known_error": "In our tests on over 100 crystals, our DFT code's and VASP's mean charges of an element differed by 0.01 e in the median, and by about 0.3 e at most, in perchlorates, where our DFT code's match a calculation with all the electrons."}, "notes": ["A Bader charge is not an oxidation state: in a salt it's usually smaller, and in an alloy it also counts how the atoms share the space.", "Our own script averages the atoms' charges, and gives any maximum of the density on a bond between two like atoms of a non-metal or metalloid to those atoms.", "The values leave out spin–orbit coupling.", "The remaining notes are on the crystal's structure and ground state.", "The gap of an oxide of Zn, Cd, In or tetravalent Sn in r²SCAN is often half the real one.", "With spin–orbit coupling a gap in r²SCAN is usually too narrow, so it needn't be nearer the real one than the gap without."], "structure": {"cell": {"a": 5.505, "b": 5.458, "c": 10.388}, "sites": [["Bi", "4d", 0.25, 0, 0.1107], ["In", "4e", 0.25, 0.5, 0.3727], ["O", "4c", 0, 0.3342, 0.25], ["O", "8f", 0.059, 0.2286, 0.9669]], "relaxed_in": "r²SCAN", "starting_structure": "a calculated one from the Alexandria database"}, "values": {"mean_charges_e": {"Bi": 1.93, "In": 1.9, "O": -1.28}, "mean_basin_volumes_Å3": {"Bi": 20.1, "In": 13.7, "O": 14.8}}, "ground_state": {"method": "r²SCAN", "program": "our DFT code", "energy_above_hull_meV_per_atom": 70, "magnetic_order": "none"}, "notes_on_the_results": {"notes": ["The remaining notes are on the crystal's structure and ground state.", "Another structure of this formula, one from the Materials Project in space group Pna2_1, lies 42 meV per atom below the crystal."]}, "run_times": {"this_property": ["Our DFT code, r²SCAN single point with Bader charges (20 atoms, 144 k-points): 27 s on 4 vCPUs (AMD EPYC)."]}}